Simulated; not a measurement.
{"formula": "BaYCo2O5", "space_group": "P1", "property": "a calculation that gave no result", "of": {"calculation": "the dielectric response"}, "method": {"name": "the dielectric response, for the crystal as relaxed in r²SCAN+U (U = 2.3 eV on Co)", "program": "dft"}, "notes": ["Perturbation theory here doesn't take r²SCAN+U with spin. So this calculation moves atoms for the vibrations and the Born charges, and takes the electronic permittivity from HSE06, or failing that from PBEsol. It also repeats the whole in PBEsol, for comparison.", "The remaining notes are on the crystal's structure and ground state.", "In our tests on oxides, the gap in r²SCAN with a U missed measured ones by 0.5 eV on average, and was about as often too wide as too narrow.", "r²SCAN+U can choose the wrong magnetic order, or give one to a crystal that really has none.", "With a U, an order of the d orbitals can distort a crystal far more than it really does."], "caution": "The crystal's structure or ground state is in some doubt; see the notes after the results.", "structure": {"cell": {"a": 7.525, "b": 7.714, "c": 7.892, "alpha": 90.01, "beta": 90.01, "gamma": 90}, "sites": [["Ba", "1a", 0, 0, 0], ["Ba", "1a", 0.002, 0.5045, 0.9972], ["Ba", "1a", 0.0092, 0.0002, 0.5148], ["Ba", "1a", 0.012, 0.5031, 0.5152], ["Y", "1a", 0.5133, 0.0016, 0.5003], ["Y", "1a", 0.5134, 0.5016, 0.5007], ["Y", "1a", 0.5133, 0.5037, 0.0088], ["Y", "1a", 0.5137, 0.002, 0.0113], ["Co", "1a", 0.2588, 0.2522, 0.2541], ["Co", "1a", 0.26, 0.752, 0.2547], ["Co", "1a", 0.2772, 0.2517, 0.7568], ["Co", "1a", 0.2788, 0.7541, 0.7571], ["Co", "1a", 0.739, 0.2514, 0.7566], ["Co", "1a", 0.7471, 0.7498, 0.2582], ["Co", "1a", 0.7478, 0.752, 0.7532], ["Co", "1a", 0.7571, 0.2526, 0.2628], ["O", "1a", 0.0185, 0.7521, 0.7557], ["O", "1a", 0.0204, 0.2529, 0.252], ["O", "1a", 0.0197, 0.2526, 0.7532], ["O", "1a", 0.0216, 0.7535, 0.2539], ["O", "1a", 0.3248, 0.2521, 0.4961], ["O", "1a", 0.3265, 0.252, 0.0132], ["O", "1a", 0.3274, 0.0016, 0.2554], ["O", "1a", 0.3265, 0.5026, 0.2549], ["O", "1a", 0.3277, 0.7516, 0.5014], ["O", "1a", 0.3306, 0.4883, 0.7547], ["O", "1a", 0.3311, 0.7523, 0.0091], ["O", "1a", 0.3317, 0.0156, 0.7545], ["O", "1a", 0.6934, 0.4973, 0.2528], ["O", "1a", 0.6954, 0.0079, 0.2527], ["O", "1a", 0.6994, 0.0116, 0.7528], ["O", "1a", 0.6993, 0.4936, 0.752], ["O", "1a", 0.7011, 0.7525, 0.5052], ["O", "1a", 0.7051, 0.2527, 0.9902], ["O", "1a", 0.7058, 0.2522, 0.5151], ["O", "1a", 0.7062, 0.7527, 0.0035]], "relaxed_in": "r²SCAN+U (U = 2.3 eV on Co)", "starting_structure": "a measured one from the Crystallography Open Database"}, "ground_state": {"method": "r²SCAN+U", "program": "dft", "energy_above_hull_meV_per_atom": 31, "magnetic_order": "ferrimagnetic"}, "notes_on_the_results": {"notes": ["It was stopped before it finished.", "The remaining notes are on the crystal's structure and ground state.", "The crystal's structure is within 0.1 Å of space group Pm.", "The crystal's relaxation began in space group Pmma with 18 atoms in the primitive cell, and didn't keep that symmetry.", "Against the structure on which the magnetic orders were first compared, the lowest one's relaxation strains the crystal by up to 1.2% and shifts atoms by up to 0.15 Å."]}, "run_times": {"this_calculation": ["r²SCAN+U single point with Berry-phase polarisation, 217 runs (36 atoms, 5×5×5 k-mesh, spin-polarised): 15 to 50 min each on 16 vCPUs (AMD EPYC), summing to 91 h.", "r²SCAN+U single point with Berry-phase polarisation, with its SCF unconverged, 13 runs (36 atoms, 5×5×5 k-mesh, spin-polarised): 20 to 30 min each on 16 vCPUs (AMD EPYC), summing to 5.4 h.", "PBEsol+U single point, 4 runs (36 atoms, spin-polarised): from 40 s (3×3×3 k-mesh) to 4.8 min (128 k-points) on 16 vCPUs (AMD EPYC), summing to 8.5 min.", "r²SCAN+U finite-difference Γ-point phonons with their ground state, with its SCF unconverged (36 atoms, 48 k-points, spin-polarised): 1.7 h on 16 vCPUs (AMD EPYC).", "HSE06 single point, with its SCF unconverged (36 atoms, 16 k-points, spin-polarised): 5.2 min on 16 vCPUs (AMD EPYC).", "HSE06 single point (36 atoms, 16 k-points, spin-polarised): 2.9 h on 16 vCPUs (AMD EPYC).", "PBEsol+U search for the lowest filling of the orbitals (36 atoms, 8 k-points, spin-polarised, light settings): 7.6 min on 4 vCPUs (AMD EPYC).", "PBEsol+U relaxation, 2 runs (36 atoms, spin-polarised): 3.4 min (90 k-points, 2 steps) and 13 min (48 k-points, 15 steps) on 16 vCPUs (AMD EPYC).", "PBEsol+U single point with band energies, 2 runs (36 atoms, 90 k-points, spin-polarised): 2.2 min (bands at 45 k-points) and 5.0 min (bands at 175 k-points) on 16 vCPUs (AMD EPYC).", "PBEsol+U DFPT Γ-point phonons, permittivity and Born charges with their ground state, with its SCF unconverged, 2 runs (36 atoms, 90 k-points, spin-polarised): 47 to 63 min each on 32 vCPUs (AMD EPYC).", "HSE06 DFPT permittivity and Born charges with their ground state, with its SCF unconverged, 2 runs (36 atoms, 16 k-points, spin-polarised): 2.7 to 5.3 min each on 32 vCPUs (AMD EPYC).", "Together these used 1694 vCPU-hours."]}}